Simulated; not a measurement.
{"formula": "YInGeS4", "space_group": "P2_1", "property": "large polarons", "method": {"name": "r²SCAN+rVV10, by Fröhlich's model and Feynman's solution of it, from the band masses, the Born charges and the vibrations at Γ, with the response to a field in r²SCAN", "program": "dft", "known_error": "In our tests on six simple semiconductors and halides, the electrons' coupling lay within 20% of the value that follows from measurements in five (listed by Devreese, arXiv:cond-mat/0004497) and was half of it in CuCl (whose measured phonon we took from memory), and holes, edges of d or f bands and compounds of Pb, Bi or Po weren't tested."}, "notes": ["Spin–orbit coupling is left out. Where an edge is made of the levels of In, other than s levels, it can change that carrier's mass severalfold, and the other values change with the mass.", "Masses are in electron masses, at the polar phonons' energy from each band edge, and α is the Fröhlich coupling. The model leaves out short-range forces, which can trap a carrier whatever its α.", "Here k is in the reciprocal vectors of the cell that is given.", "The remaining notes are on the crystal's structure and ground state.", "The gap in r²SCAN+rVV10 is typically 20 to 30% too narrow, by our tests."], "values": {"electron_frohlich_coupling": null, "electron_polaron_binding_meV": null, "electron_polaron_mass_m_e": null, "hole_frohlich_coupling": 2.46, "hole_polaron_binding_meV": 54, "hole_polaron_mass_m_e": 1.3, "mean_longitudinal_polar_phonon_meV": 21}, "structure": {"cell": {"a": 6.434, "b": 6.637, "c": 8.433, "beta": 108.14}, "sites": [["Y", "2a", 0.2287, 0, 0.0527], ["In", "2a", 0.2756, -0.03, 0.5702], ["Ge", "2a", 0.2192, 0.5314, 0.8194], ["S", "2a", 0.0109, 0.2612, 0.7916], ["S", "2a", 0.0276, 0.275, 0.224], ["S", "2a", 0.424, 0.5431, 0.6539], ["S", "2a", 0.4347, 0.5927, 0.0781]], "relaxed_in": "r²SCAN+rVV10", "starting_structure": "a calculated one from the Open Quantum Materials Database"}, "ground_state": {"method": "r²SCAN+rVV10", "program": "dft", "energy_above_hull_meV_per_atom": 113, "magnetic_order": "none"}, "notes_on_the_results": {"notes": ["ε∞ is 6.56 and ε₀ is 18.9, and 1/ε∞ − 1/ε₀, as a mean over directions, is 0.0993. The longitudinal polar modes that screen most lie between 7 and 50 meV. One mean stands for them only roughly.", "Electrons, at a point near k = (0.08, 0, −0.42): the conductivity mass is 0.68, and α uses ⟨√m⟩² = 0.85. Summed over the polar modes, α is 2.47, and with a mean phonon of 21 meV the length √(ħ/2mω) is 14.5 Å. The polaron is bound by 54.2 meV, and its mass is 1.3. With the band's anisotropy, the coupling is taken to add to the polaron's mass as α = 2.98 would in a round band. By direction and band, the masses run from about 0.37 to 4.6 or more, so one mass stands for them only roughly. None of these numbers for the electrons counts as a value, since in r²SCAN+rVV10 another valley at the zone-boundary point k = (0.5, 0, −0.5), or a flat stretch of the band, lies within 0.05 eV of their edge, and the model leaves that out.", "Holes, at a point near k = (0, 0.25, 0.5): the conductivity mass is 0.70, and α uses ⟨√m⟩² = 0.84. Summed over the polar modes, α is 2.46, and with a mean phonon of 21 meV the length √(ħ/2mω) is 14.6 Å. The polaron is bound by 54.2 meV, and its mass is 1.3. With the band's anisotropy, the coupling is taken to add to the polaron's mass as α = 3.03 would in a round band. By direction and band, the masses run from about 0.34 to 2.6 or more, so one mass stands for them only roughly."]}, "run_times": {"this_property": ["r²SCAN+rVV10 finite-difference Γ-point phonons with their ground state (14 atoms, 48 k-points): 7.2 min on 16 vCPUs (Intel Xeon).", "r²SCAN DFPT permittivity and Born charges with their ground state (14 atoms, 48 k-points, further k-points of its own for the field's response): 70 s on 16 vCPUs (Intel Xeon).", "r²SCAN+rVV10 single point with band energies, 2 runs (14 atoms, 30 k-points): 36 s (bands at 196 k-points) and 40 s (bands at 197 k-points) on 16 vCPUs (Intel Xeon).", "r²SCAN+rVV10 single point with band energies, 4 runs (14 atoms, 30 k-points): from 16 s (bands at 1 k-point) to 21 s (bands at 5 k-points) on 4 vCPUs (Intel Xeon), summing to 76 s.", "Together these used 2.6 vCPU-hours."]}}